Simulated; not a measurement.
{"formula": "Mg2SiO4", "space_group": "Cmc2_1", "property": "point defect", "of": {"defect": "O vacancy", "site": ["O", "4a", 0, 0.2946, 0.642]}, "method": {"name": "HSE06 supercell at one k-point, with the atoms held where r²SCAN left them after a search in PBEsol, and corrected for its size", "program": "VASP 6.6.1, with our DFT code for the band gap and the permittivities, and pydefect 0.10.1 for the correction", "known_error": "Seven anion vacancies' levels were 0.5 eV from measured ones on average."}, "notes": ["The remaining notes are on the crystal's structure and ground state.", "The gap in r²SCAN is typically 20 to 30% too narrow, by our tests."], "caution": "Some of these results are doubtful; see the notes after them.", "values": {"host_band_gap_eV": 6.74, "stable_charges": [2, 1, 0], "further_charges_may_be_stable": true, "transition_levels": [{"charges": "+2/+1", "above_valence_band_eV": 3.77, "below_conduction_band_eV": 2.97}, {"charges": "+1/0", "above_valence_band_eV": 3.94, "below_conduction_band_eV": 2.8}]}, "structure": {"cell": {"a": 2.765, "b": 9.376, "c": 9.366}, "sites": [["Mg", "4a", 0, 0.1091, 0], ["Mg", "4a", 0, 0.3613, 0.169], ["Si", "4a", 0, 0.373, 0.8143], ["O", "4a", 0, 0.0061, 0.253], ["O", "4a", 0, 0.2477, 0.361], ["O", "4a", 0, 0.2946, 0.642], ["O", "4a", 0, 0.4548, 0.9776]], "relaxed_in": "r²SCAN", "starting_structure": "a calculated one from the Materials Project"}, "ground_state": {"method": "r²SCAN", "program": "our DFT code", "energy_above_hull_meV_per_atom": 208, "magnetic_order": "none"}, "notes_on_the_results": {"notes": ["Charges from +2 to 0 were calculated, in a supercell of 112 atoms whose images lie 10.9 Å apart. There, at one mean-value k-point, away from Γ, VASP relaxed eight defect structures with PBEsol, and then, with r²SCAN, the best at each charge that the defect held. A relaxation stops, often at its first step in the second functional, once it is predicted to gain under 4 meV more in the first or 8 meV in the second, and that gain is counted. One that runs out of steps may have up to 50 meV left. The size correction (after Kumagai and Oba) uses a static permittivity of 10.6 to 18.4 by axis. Of three sites it is on the one that is lowest at a charge of +2, by 0.22 and 0.73 eV in PBEsol. Its other charges were started only there, and on another site its levels may differ. Of the four sites that O has, only three were calculated.", "VASP then ran HSE06 on three of the defect's structures and on the perfect cell, with the atoms held. Those are the states that were stable in r²SCAN or might become so, and the hybrid hasn't tested any other charge. The valence-band top is the perfect cell's highest level, moved by r²SCAN's step from its k-point to the true top, and the gap of 6.7 eV is HSE06's by our DFT code.", "As the Fermi level rises through the gap, the defect's charge goes from +2 to +1, then 0. (+2/+1) lies 3.77 eV above the valence-band top and 2.97 eV below the conduction-band bottom. (+1/0) lies 3.94 eV above the valence-band top and 2.80 eV below the conduction-band bottom. No negative state was found to be stable in the gap.", "Counting from the valence-band top, the study from r²SCAN's energies, in the same gap, has (+2/+1) at 3.79 eV; (+1/0) at 4.06 eV.", "At a charge of +2, its nearest Si (at first 1.77 Å away) moves about 0.25 Å outwards, and its 4 nearest Mg (at first 2.03 to 2.12 Å away) move about 0.2 Å outwards. At a charge of +1, with one unpaired electron and 68% of the atoms' spin on one Si, four O and two Mg, its nearest Si (at first 1.77 Å away) moves about 0.1 Å outwards, and its 4 nearest Mg (at first 2.03 to 2.12 Å away) move about 0.1 Å outwards. At a charge of 0, its nearest Si (at first 1.77 Å away) moves about 0.1 Å inwards, and its 4 nearest Mg (at first 2.03 to 2.12 Å away) move by under 0.05 Å on average.", "No run was made at a negative charge, since the search stops where PBEsol shows no level of the defect's own for more electrons, so such a state isn't ruled out.", "The charge +1 is stable by only 0.08 eV, which is within this method's error, so it may not be stable at all. HSE06 often makes so wide a gap too narrow, by a few tenths of an eV or, in the widest, by over 2 eV, so levels may lie further from one edge or both than is given, and one just inside the true gap may be missed.", "The remaining notes are on the crystal's structure and ground state.", "The crystal lies 208 meV per atom above another structure of this formula, a measured one (COD 9014297) in space group Pnma."]}, "run_times": {"this_property": ["Our DFT code, r²SCAN single point (14 atoms, 80 k-points): 11 s on 4 vCPUs (AMD EPYC).", "Our DFT code, HSE06 single point with band energies (14 atoms, 40 k-points, bands at 1 k-point): 22 s on 16 vCPUs (AMD EPYC).", "Our DFT code, r²SCAN single point with band energies (14 atoms, 225 k-points, bands at 4 k-points): 17 s on 4 vCPUs (AMD EPYC).", "Our DFT code, r²SCAN DFPT Γ-point phonons, permittivity and Born charges with their ground state (14 atoms, 80 k-points, further k-points of its own for the field's response): 29 s on 16 vCPUs (AMD EPYC).", "pydefect, finite-size charge corrections, 10 runs: 2 s each on 4 vCPUs (AMD EPYC), summing to 20 s.", "Its runs, timed or not, include those on the perfect crystal, and the semilocal search for the defect's structures."]}}